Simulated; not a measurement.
{"material": "amorphous SiO₂/largely crystalline HfO₂ with an oxide layer of 75% Hg and 25% Ta", "family": "dipole layers between amorphous silica and largely crystalline hafnia", "design": {"dopant": "Hg", "codopant": "Ta", "share": 25}, "added_cations_1e14_per_cm2": {"Hg": 5.44, "Ta": 1.81}, "method": "Learned potentials made this structure. NEP89 quenched the two films, and PET-MAD relaxed them, and then, with every mass set to 25 u, melted the middle of the stack at 5000 K, held it at 3200 K for 4.5 ps, cooled it to 1400 K in 9 ps and then to 100 K, and relaxed it. r²SCAN at 500 eV (PAW, Γ point, dipole correction) then relaxed it for up to 12 steps, towards 0.12 eV/Å. Atoms tagged 0 stayed where the potentials put them, and those tagged 2 moved as one body. The undoped stacks' and crystalline oxides' values were calculated beforehand in the DFT code, with the same PAW files. A threshold shift is the vacuum step of a blank, which is the same stack with a layer of HfO₂, less this stack's.", "check_against_measurements": "This method missed its check: for six elements, differences between mean shifts were 0.32 V off, where 0.25 was allowed and predicting no change gives 0.44. That supports a large change's direction, and not its size. The other quantities are unchecked. No measured shift was compared for Hg.", "limits": "There is no silicon channel, gate metal or fixed charge, and the layer was put at the interface by hand. The potentials have no explicit long-range electrostatics. PET-MAD's energies favour large dipoles more than r²SCAN's do, so it probably exaggerates differences between layers. The slab's free faces can set its gap. The melt's height is fixed by an assumed volume for each oxide, which the added thickness mostly repeats.", "note": "This is one small glass. Its step scatters from glass to glass by 0.6 to 1.2 V, depending on the layer, so only the mean of many is a prediction. A state's shares are as the DFT code divides it among the atoms, and another division would give other shares.", "zero_of_the_shifts": "The blank only adds HfO₂ to HfO₂, which should shift nothing, yet its vacuum step lies 0.26 ± 0.05 V from that of the stack with no layer, for an unknown cause. So the zero of these shifts is unsure by about that much, and those from the blank were mostly more negative than the measured ones.", "r2SCAN": {"vacuum_step_hafnia_less_silica_eV": -0.781, "slab_gap_eV": 2.877, "highest_filled_state_shares": {"O": 0.94, "Si": 0.0, "Hf": 0.04, "Hg": 0.01, "Ta": 0.0}, "lowest_empty_state_shares": {"O": 0.49, "Si": 0.02, "Hf": 0.04, "Hg": 0.44, "Ta": 0.0}, "threshold_shift_V": -0.103, "largest_force_left_eV_per_angstrom": 0.814, "dopants": {"Hg": {"effective_coordination_number": 1.72, "oxygen_bond_angstrom": 2.074, "share_of_its_oxygens_on_Si": 0.14, "share_of_its_oxygens_on_Hf": 0.71}, "Ta": {"effective_coordination_number": 5.35, "oxygen_bond_angstrom": 1.974, "share_of_its_oxygens_on_Si": 0.0, "share_of_its_oxygens_on_Hf": 0.92}}, "Si_O_Si_bridges": 48, "oxygens_on_one_Si": 1, "O_O_bonds": 1}, "structure_from_the_learned_potentials": {"cell_angstrom": [10.5, 10.5, 29.0], "elements": "O Si O O O O Si O O O Si O O Si O O Si Si Si O O Si O O O Si Si O Si O O O Si O O Si Si O O Si O Si O Si O O O O Si Si O O Si O O Si O O Si O O O O O O O Si O O O Si O O O Hf O O O O O Hf O O Hf O O Hf O O O Hf O O O Hf O O O Hf O Hf O O O O O O O O O O O Hf O O Hf Hf Hf O O Hf O O Hf Hf Hf Hf Hf Hf Hf O O O Hf Hf Hf O O O O O O Hf O O Hg O O Hg Hg Hg Hg O Hg O Ta O Ta O O O O O", "tags": "0100100010110011011101001011001101001001100010000001001000010111011011111122122211121122122121122121112221121222221121222221212221111111211112121111111111111111111", "positions_angstrom": [[7.891, 5.193, 6.248], [9.313, 1.839, 10.331], [6.822, 0.282, 7.978], [1.609, 0.13, 7.928], [1.9, 1.507, 10.194], [0.536, 1.276, 5.806], [8.693, 3.921, 6.912], [8.406, 7.182, 7.949], [4.029, 1.215, 11.792], [0.491, 7.145, 7.841], [8.779, 4.704, 10.023], [7.801, 1.736, 9.793], [2.058, 3.404, 5.298], [9.74, 7.282, 8.888], [9.643, 6.106, 10.042], [7.05, 8.907, 9.848], [4.563, 2.6, 8.186], [2.338, 8.173, 11.217], [3.053, 5.226, 11.856], [7.258, 5.008, 10.55], [5.439, 8.671, 7.681], [9.927, 9.415, 11.081], [3.94, 5.146, 5.159], [1.858, 6.798, 5.568], [2.969, 5.337, 10.087], [4.308, 0.776, 5.858], [5.977, 5.962, 10.916], [0.912, 8.933, 11.529], [6.03, 9.64, 8.831], [7.02, 7.79, 5.775], [6.033, 9.809, 12.101], [8.115, 2.294, 13.396], [7.302, 1.797, 8.244], [9.807, 8.746, 9.593], [4.41, 7.724, 5.413], [0.564, 7.515, 6.245], [7.086, 8.709, 11.46], [9.622, 7.086, 5.617], [4.414, 2.258, 5.109], [3.149, 2.278, 10.9], [9.765, 0.555, 11.236], [1.221, 1.483, 8.73], [6.127, 2.892, 8.284], [3.434, 6.524, 5.895], [4.854, 5.195, 11.881], [3.928, 3.719, 7.232], [5.436, 10.142, 5.5], [4.317, 1.161, 7.449], [8.194, 6.815, 6.369], [3.628, 3.622, 5.643], [8.135, 2.38, 6.96], [2.371, 6.771, 11.994], [0.884, 2.815, 6.227], [3.536, 6.479, 7.505], [10.138, 1.583, 8.964], [1.424, 10.497, 6.306], [8.848, 4.271, 8.473], [2.868, 0.084, 5.57], [5.616, 8.594, 6.064], [9.452, 3.417, 10.839], [0.703, 9.109, 5.988], [6.564, 7.21, 11.787], [2.708, 3.545, 11.762], [4.862, 10.237, 9.79], [10.112, 3.799, 6.139], [4.067, 2.726, 9.677], [3.567, 6.519, 9.152], [1.507, 2.741, 7.743], [5.17, 6.527, 9.624], [8.631, 8.877, 11.943], [4.6, 10.241, 11.398], [2.776, 7.887, 9.658], [2.924, 5.101, 13.575], [3.082, 6.033, 16.576], [10.161, 0.657, 22.362], [8.414, 10.041, 22.075], [10.129, 0.859, 20.307], [6.662, 9.719, 23.886], [8.412, 7.317, 21.882], [8.409, 2.068, 21.875], [6.523, 4.91, 18.438], [8.138, 0.878, 18.071], [8.437, 5.629, 18.292], [4.911, 8.571, 23.464], [0.291, 0.485, 15.675], [1.877, 4.011, 19.213], [1.41, 8.573, 23.467], [1.41, 4.794, 22.077], [3.146, 0.919, 16.41], [4.91, 10.042, 22.072], [8.41, 3.318, 23.461], [4.471, 3.84, 18.848], [8.412, 4.792, 22.075], [1.345, 6.267, 18.39], [8.587, 7.321, 19.675], [3.162, 2.026, 23.831], [3.166, 7.277, 23.84], [8.42, 8.286, 17.66], [6.661, 5.906, 22.366], [3.256, 6.285, 20.091], [8.432, 1.881, 19.737], [3.253, 1.174, 20.146], [4.909, 4.794, 22.076], [6.658, 7.278, 23.834], [6.66, 2.026, 23.829], [3.314, 8.902, 20.076], [5.039, 9.106, 18.112], [4.907, 7.318, 21.88], [0.868, 7.093, 15.041], [4.909, 2.068, 21.875], [10.157, 2.025, 23.834], [1.41, 10.043, 22.074], [3.16, 0.657, 22.36], [1.408, 7.32, 21.885], [2.006, 8.806, 17.927], [10.386, 4.77, 18.426], [8.412, 8.57, 23.466], [4.592, 2.6, 16.63], [3.16, 9.719, 23.887], [1.407, 2.07, 21.877], [4.909, 3.318, 23.461], [10.162, 9.717, 23.89], [10.158, 7.275, 23.843], [1.498, 7.828, 19.658], [10.16, 5.908, 22.369], [1.096, 2.184, 19.695], [1.409, 3.321, 23.463], [6.663, 0.655, 22.359], [3.16, 5.909, 22.368], [7.052, 9.766, 17.972], [10.099, 6.002, 20.272], [5.124, 2.134, 14.758], [6.633, 0.849, 20.295], [1.795, 5.088, 15.373], [5.044, 7.702, 19.738], [5.124, 2.178, 19.827], [6.66, 4.467, 23.889], [6.62, 6.148, 20.248], [10.167, 8.527, 19.75], [6.898, 3.309, 19.586], [4.987, 6.299, 18.249], [10.16, 4.466, 23.891], [3.284, 10.226, 18.44], [3.159, 4.467, 23.891], [1.566, 0.871, 18.297], [4.761, 9.454, 15.34], [6.711, 9.999, 15.917], [0.108, 5.034, 16.423], [4.924, 3.735, 13.59], [9.92, 2.711, 14.097], [9.97, 7.759, 16.404], [7.454, 0.926, 14.699], [3.486, 9.16, 11.824], [2.518, 8.336, 15.14], [1.234, 3.04, 14.884], [3.147, 5.276, 18.34], [2.862, 3.632, 16.697], [1.329, 1.694, 16.453], [6.927, 8.628, 19.727], [9.826, 3.352, 19.836], [0.216, 2.761, 17.653], [5.075, 1.229, 18.066], [6.085, 3.937, 16.759]]}, "structure_after_r2SCAN": {"cell_angstrom": [10.5, 10.5, 29.0], "elements": "O Si O O O O Si O O O Si O O Si O O Si Si Si O O Si O O O Si Si O Si O O O Si O O Si Si O O Si O Si O Si O O O O Si Si O O Si O O Si O O Si O O O O O O O Si O O O Si O O O Hf O O O O O Hf O O Hf O O Hf O O O Hf O O O Hf O O O Hf O Hf O O O O O O O O O O O Hf O O Hf Hf Hf O O Hf O O Hf Hf Hf Hf Hf Hf Hf O O O Hf Hf Hf O O O O O O Hf O O Hg O O Hg Hg Hg Hg O Hg O Ta O Ta O O O O O", "tags": "0100100010110011011101001011001101001001100010000001001000010111011011111122122211121122122121122121112221121222221121222221212221111111211112121111111111111111111", "positions_angstrom": [[7.891, 5.193, 6.248], [9.332, 1.823, 10.32], [6.822, 0.282, 7.978], [1.609, 0.13, 7.928], [1.88, 1.503, 10.203], [0.536, 1.276, 5.806], [8.693, 3.921, 6.912], [8.406, 7.182, 7.949], [4.0, 1.187, 11.8], [0.491, 7.145, 7.841], [8.855, 4.698, 10.015], [7.809, 1.745, 9.798], [2.058, 3.404, 5.298], [9.74, 7.282, 8.888], [9.71, 6.102, 10.033], [7.06, 8.911, 9.841], [4.563, 2.6, 8.186], [2.364, 8.124, 11.219], [3.162, 5.186, 11.78], [7.345, 5.022, 10.538], [5.439, 8.671, 7.681], [9.95, 9.386, 11.072], [3.94, 5.146, 5.159], [1.858, 6.798, 5.568], [3.072, 5.31, 10.042], [4.308, 0.776, 5.858], [6.064, 5.97, 10.846], [0.927, 8.868, 11.518], [6.03, 9.64, 8.831], [7.02, 7.79, 5.775], [6.049, 9.815, 12.094], [8.68, 2.096, 13.358], [7.302, 1.797, 8.244], [9.8, 8.744, 9.583], [4.41, 7.724, 5.413], [0.564, 7.515, 6.245], [7.096, 8.714, 11.45], [9.622, 7.086, 5.617], [4.414, 2.258, 5.109], [3.136, 2.261, 10.901], [9.802, 0.52, 11.19], [1.221, 1.483, 8.73], [6.127, 2.892, 8.284], [3.434, 6.524, 5.895], [4.977, 5.087, 11.743], [3.928, 3.719, 7.232], [5.436, 10.142, 5.5], [4.317, 1.161, 7.449], [8.194, 6.815, 6.369], [3.628, 3.622, 5.643], [8.135, 2.38, 6.96], [2.395, 6.69, 11.956], [0.884, 2.815, 6.227], [3.536, 6.479, 7.505], [10.134, 1.579, 8.939], [1.424, 10.497, 6.306], [8.848, 4.271, 8.473], [2.868, 0.084, 5.57], [5.616, 8.594, 6.064], [9.51, 3.402, 10.817], [0.703, 9.109, 5.988], [6.572, 7.212, 11.771], [2.693, 3.555, 11.726], [4.857, 10.22, 9.798], [10.112, 3.799, 6.139], [4.072, 2.686, 9.682], [3.626, 6.524, 9.132], [1.507, 2.741, 7.743], [5.238, 6.546, 9.576], [8.644, 8.866, 11.938], [4.596, 10.218, 11.407], [2.82, 7.867, 9.662], [3.254, 5.106, 13.494], [3.74, 5.836, 16.406], [10.773, 0.431, 22.243], [9.026, 9.814, 21.956], [10.782, 0.665, 20.185], [7.274, 9.492, 23.768], [9.024, 7.091, 21.764], [9.021, 1.841, 21.757], [7.149, 4.706, 18.346], [8.766, 0.69, 17.933], [9.042, 5.481, 18.181], [5.522, 8.345, 23.345], [1.136, 0.298, 15.335], [2.427, 3.78, 18.997], [2.022, 8.347, 23.349], [2.022, 4.568, 21.959], [3.835, 0.755, 16.301], [5.522, 9.816, 21.954], [9.022, 3.092, 23.343], [5.056, 3.594, 18.651], [9.023, 4.566, 21.957], [1.966, 6.069, 18.173], [9.098, 7.194, 19.572], [3.774, 1.8, 23.712], [3.777, 7.051, 23.721], [8.854, 8.174, 17.598], [7.273, 5.68, 22.248], [3.826, 6.026, 19.945], [9.061, 1.622, 19.613], [3.791, 0.988, 19.953], [5.52, 4.567, 21.958], [7.269, 7.052, 23.716], [7.272, 1.8, 23.711], [3.813, 8.666, 19.967], [5.471, 8.945, 18.036], [5.519, 7.092, 21.761], [1.261, 6.736, 15.143], [5.52, 1.841, 21.757], [10.769, 1.799, 23.716], [2.022, 9.816, 21.956], [3.772, 0.431, 22.242], [2.019, 7.094, 21.766], [2.38, 8.722, 17.891], [10.967, 4.669, 18.464], [9.024, 8.344, 23.347], [5.271, 2.463, 16.501], [3.771, 9.493, 23.769], [2.019, 1.844, 21.759], [5.521, 3.092, 23.343], [10.774, 9.491, 23.772], [10.77, 7.049, 23.725], [2.008, 7.572, 19.58], [10.772, 5.682, 22.251], [1.796, 1.97, 19.689], [2.021, 3.094, 23.345], [7.274, 0.429, 22.241], [3.771, 5.682, 22.25], [7.46, 9.731, 17.956], [10.751, 5.81, 20.127], [5.604, 2.173, 14.566], [7.239, 0.589, 20.115], [2.397, 4.928, 15.23], [5.564, 7.493, 19.638], [5.754, 1.977, 19.694], [7.272, 4.24, 23.77], [7.212, 5.934, 20.123], [10.706, 8.316, 19.691], [7.512, 3.088, 19.485], [5.578, 6.073, 18.142], [10.772, 4.239, 23.773], [3.734, 10.01, 18.328], [3.77, 4.24, 23.772], [1.988, 0.971, 18.018], [5.232, 9.125, 15.256], [7.136, 9.886, 15.861], [0.645, 4.414, 16.315], [5.394, 3.65, 13.267], [10.546, 2.489, 13.87], [10.361, 7.585, 16.382], [7.968, 0.754, 14.645], [3.509, 9.107, 11.838], [2.893, 8.133, 15.097], [1.886, 2.9, 14.617], [3.766, 5.077, 18.164], [3.475, 3.448, 16.505], [2.083, 1.549, 16.139], [7.407, 8.441, 19.623], [10.505, 3.047, 19.511], [0.645, 3.022, 16.902], [5.81, 1.053, 17.923], [6.786, 3.736, 16.656]]}, "run_times": ["melt and quench of 2 cells with the learned potential PET-MAD, 64 runs (163 atoms): 2,090 to 4,747 s each on 4 vCPUs (AMD EPYC, Intel Xeon).", "r²SCAN relaxation, 121 runs (163 atoms): 178 to 1,068 s each on 16 vCPUs (AMD EPYC, Intel Xeon).", "HSE06 single point, 3 runs (163 atoms): 569 to 988 s each on 16 vCPUs (AMD EPYC, Intel Xeon)."]}